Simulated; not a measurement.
{"formula": "NdMo2SbO9", "space_group": "C2/c", "property": "relaxed structure and formation energy", "method": {"name": "r²SCAN", "program": "our DFT code", "known_error": "On compounds of trivalent lanthanides with 4f in the core in our tests, it missed measured volumes by 1.5% and five formation enthalpies by 0.1 eV per atom on average. Its competing phases and elements may have used any of our builds. Put on one zero, their energies agreed within 0.13 meV per atom in nine of ten, but about one magnetic run in fifty ended in another state."}, "notes": ["A learned potential took the relaxation's first steps, and DFT finished it. No distortion of lower symmetry was looked for, except any that an order of spins or orbitals brings, so the crystal may be unstable against one.", "The values with spin–orbit coupling rest on a further run, with no atom moved. All the others leave it out.", "The hull is built from a list of measured and predicted phases of these elements, in the same method. Most of those were relaxed by a learned potential and then loosely by DFT, which in a few left the potential's cell as it was.", "A label such as Nd1 counts that element's sites, in the structure's order.", "Our list of phases has no other structure of this formula, so none was compared.", "Nd is calculated as trivalent, with its 4f electrons held in the core, so their moment and levels are left out. Its PAW file is pslibrary's, regenerated with an added f projector that was set by agreement with VASP.", "Holding 4f in the core leaves false steps in formation energy from one lanthanide to the next. In our tests against measurement, and relative to La₂O₃, the sesquioxides in plain r²SCAN are bound too weakly by 0.4 eV for each Pr, 0.25 for Nd and 0.1 for Sm, and too strongly by up to 0.1 for Tb to Er and 0.2 for Tm. Gd's and Lu's, with 4f in the valence, are 0.15 and 0.2 too weak on that scale. The steps are smaller in alloys. The energy above the hull mostly cancels these steps. A frozen 4f shell overstates the lanthanides' contraction. In our r²SCAN tests against measured cells, insulators' volumes were typically 2% too large with Pr or Nd and 1 to 2% too small with Dy to Tm, against 0.5% too large with Y, La or Lu.", "The gap in r²SCAN is usually too narrow, but the 4f levels that are left out, above all Pr's and Tb's, can really lie inside a wide gap, and make the real one narrower still.", "Its values with spin–orbit coupling are our DFT code's without it, plus the changes that VASP finds in r²SCAN, since our DFT code can't add it with our PAW files that hold 4f electrons in the core."], "structure": {"cell": {"a": 13.111, "b": 14.446, "c": 10.925, "beta": 123.66}, "sites": [["Nd", "4e", 0, 0.1242, 0.25], ["Nd", "4e", 0, 0.674, 0.25], ["Mo", "8f", 0.1547, 0.1055, 0.0279], ["Mo", "8f", 0.2476, 0.1872, 0.6975], ["Sb", "8f", 0.1344, 0.4856, 0.537], ["O", "8f", 0.0182, 0.4433, 0.5994], ["O", "8f", 0.079, 0.0172, 0.9008], ["O", "8f", 0.0861, 0.2114, 0.9417], ["O", "8f", 0.1229, 0.2618, 0.28], ["O", "8f", 0.1413, 0.0863, 0.178], ["O", "8f", 0.1419, 0.1615, 0.5125], ["O", "8f", 0.1807, 0.2658, 0.7557], ["O", "8f", 0.1899, 0.4084, 0.9267], ["O", "8f", 0.206, 0.4199, 0.1966]], "relaxed_in": "r²SCAN", "before_relaxation": {"source": "a calculated one from the Materials Project", "space_group": "C2/c", "cell": {"a": 13.268, "b": 14.701, "c": 11.06, "beta": 123.45}, "sites": [["Nd", "4e", 0, 0.1245, 0.25], ["Nd", "4e", 0, 0.6745, 0.25], ["Mo", "8f", 0.154, 0.1051, 0.0264], ["Mo", "8f", 0.2477, 0.1871, 0.6953], ["Sb", "8f", 0.1344, 0.4875, 0.5376], ["O", "8f", 0.0175, 0.4418, 0.598], ["O", "8f", 0.0797, 0.0159, 0.9002], ["O", "8f", 0.0865, 0.2106, 0.9382], ["O", "8f", 0.1208, 0.2611, 0.277], ["O", "8f", 0.1386, 0.0878, 0.1763], ["O", "8f", 0.146, 0.1609, 0.5089], ["O", "8f", 0.1762, 0.2646, 0.7493], ["O", "8f", 0.1886, 0.4079, 0.9241], ["O", "8f", 0.2071, 0.42, 0.1989]]}}, "values": {"formation_energy_eV_per_atom": -2.376, "energy_above_hull_meV_per_atom": 0, "band_gap_eV": 3.5, "gap_is_direct": false, "least_direct_gap_eV": 3.55, "density_g_per_cm3": 4.64, "volume_Å3_per_atom": 16.56, "magnetic_order_without_4f_moments": "none", "formation_energy_with_spin_orbit_eV_per_atom": -2.37, "band_gap_with_spin_orbit_eV": 3.49, "least_direct_gap_with_spin_orbit_eV": 3.54, "dimensions_of_bonding": 3, "is_polar": false, "nearest_neighbours_Å": {"Mo–O": 1.74, "Sb–O": 1.99, "Nd–O": 2.41}, "neighbours": {"Nd1 and Nd2": "8 O at 2.41 to 2.49 Å", "Mo1 and Mo2": "4 O at 1.74 to 1.82 Å [MoO₄ tetrahedron, angles 101 to 114°]", "Sb": "4 O (2 at 1.99, 1 at 2.08 and 1 at 2.30 Å) [SbO₄, all to one side, with angles of 75 to 150°]", "O1": "2 Sb at 1.99 and 2.08 Å (103° apart) and 1 Nd at 2.46 Å", "O2, O3, O4, O5, O6 and O7": "1 Mo at 1.74 to 1.77 Å and 1 Nd at 2.41 to 2.49 Å", "O8": "1 Mo at 1.82 Å, 1 Sb at 2.30 Å and 1 Nd at 2.45 Å", "O9": "1 Mo at 1.82 Å and 1 Sb at 1.99 Å (Mo–O–Sb 165°)"}, "shortest_distances_of_other_pairs_Å": {"Sb–Sb": 3.18, "Mo–Sb": 3.65, "Nd–Sb": 3.77, "Nd–Mo": 3.9, "Mo–Mo": 3.92}, "lowest_mixture_of_other_formulas": [{"formula": "Nd2Mo3O12", "space_group": "C2/c", "share_of_atoms": 0.654, "formation_energy_eV_per_atom": -2.709, "structure_is_from": "the Materials Project"}, {"formula": "MoSb2O6", "space_group": "P-1", "share_of_atoms": 0.346, "formation_energy_eV_per_atom": -1.727, "structure_is_from": "the Materials Project"}], "energy_above_that_mixture_meV_per_atom": -7}, "notes_on_the_results": {"notes": ["Through its 8 O, Nd1 shares corners with 8 Mo. Through its 8 O, Nd2 shares edges with 2 Sb, and corners with 6 Mo and 2 Sb. Through its 4 O, Mo1 shares corners with 4 Nd and 1 Sb. Through its 4 O, Mo2 shares corners with 3 Nd and 1 Sb. Through its 4 O, Sb shares edges with 1 Nd and 1 Sb, and corners with 1 Nd and 2 Mo.", "The formation energy is relative to double hcp Nd, bcc Mo, rhombohedral Sb and O₂ molecules.", "The relaxed crystal is itself among the listed phases, one from the Materials Project, and the Materials Project or the COD lists a sample in its space group.", "No moments survive from a start with parallel spins.", "The band gap is indirect, from Γ to a point near k = (0.42, 0, 0.14). The least direct gap lies at a point near k = (0.38, 0, 0.13). Here k is in the reciprocal axes of the conventional cell.", "In VASP's r²SCAN, the gap with spin–orbit coupling is 3.49 eV, against 3.50 eV without it."]}, "run_times": {"relaxation_and_ground_state": ["The learned potential PET-OMat, first guess at the structure, which DFT may not use (52 atoms): 9 s on 4 vCPUs (Intel Xeon).", "Our DFT code, r²SCAN single point, 2 runs (52 atoms): 16 s (12 k-points, spin-polarised) and 18 s (48 k-points) on 16 vCPUs (AMD EPYC).", "Our DFT code, r²SCAN relaxation (52 atoms, 12 k-points, 9 steps): 46 s on 16 vCPUs (AMD EPYC).", "Our DFT code, r²SCAN single point with band energies, 2 runs (52 atoms, 12 k-points): 30 s (bands at 16 k-points) and 75 s (bands at 59 k-points) on 16 vCPUs."]}}